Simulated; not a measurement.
{"formula": "V9O17", "space_group": "P-1", "property": "orbital make-up of the electronic states", "method": {"name": "r²SCAN+U (U = 1 eV on V), with Löwdin's projections of the states", "program": "our DFT code", "known_error": "In our tests on eleven compounds of Cr to Ni, VASP's U, which acts on other orbitals than our DFT code's, gave the d states 1 to 9 points more of the valence edge, in one made the lowest empty state another band's, and moved the d states' centre up by up to 0.4 eV and the anion's p down by up to 0.6 in the five where those were compared, while another choice of orbitals often changes a share by 10 to 60% of itself."}, "notes": ["Our DFT code projects the states on free atoms' orbitals, made orthogonal by Löwdin's method, and our own script averages over energy, so counts and shares are approximate.", "A shell's centre is the mean energy of the middle 80% of its filled states, over all its element's atoms, and its marks are the means around their 10% and 90% points. Its count includes its share of the bonds, so a formally empty shell has one too.", "What a shell has below the lowest energy that is counted, as in the 2s bands of N, O and F, is left out, so its count can be short.", "Energies are from the valence-band top, and states are counted down to −12 eV. A shell may have gaps between its marks, so its centre is a mean and needn't be a level. Weight in a distant band can pull a mark far out, and the centre too.", "The U lowers the filled states of the shell that it acts on and raises the empty ones, so these figures depend on its size.", "The shares of the highest filled and the lowest empty state are means over any states that are degenerate with them. Those within 0.3 eV can differ, since a flatter band nearby can outweigh that state.", "The rest of the states lies in shells that aren't named, such as most elements' outer s, or in no orbital, as between the atoms. Most metals' empty p shells aren't projected on, so their neighbours' counts and shares take in part of that weight.", "The remaining notes are on the crystal's structure and ground state.", "In our tests on oxides, the gap in r²SCAN with a U missed measured ones by 0.5 eV on average, and was about as often too wide as too narrow.", "r²SCAN+U can choose the wrong magnetic order, or give one to a crystal that really has none."], "caution": "The crystal's structure or ground state is in some doubt; see the notes after the results.", "values": {"filled_shells": {"V 3d": {"electrons_per_atom": 3.0, "centre_eV": -3.75, "lower_mark_eV": -6.7, "upper_mark_eV": -0.5}, "O 2p": {"electrons_per_atom": 4.9, "centre_eV": -4.63, "lower_mark_eV": -6.7, "upper_mark_eV": -2.6}}, "shares_within_0.3_eV_of_the_valence_band_top_percent": {"V 3d": 77, "O 2p": 22, "the rest": 2}, "shares_within_0.3_eV_of_the_conduction_band_bottom_percent": {"V 3d": 85, "O 2p": 13, "the rest": 1}, "shares_of_the_highest_filled_state_percent": {"V 3d": 73, "O 2p": 26, "the rest": 2}, "shares_of_the_lowest_empty_state_percent": {"V 3d": 88, "O 2p": 10, "the rest": 1}, "other_spins_edge_below_the_valence_band_top_eV": 1.75, "other_spins_edge_above_the_conduction_band_bottom_eV": 1.04, "top_and_bottom_have_opposite_spins": false}, "structure": {"cell": {"a": 5.453, "b": 6.957, "c": 14.618, "alpha": 96.37, "beta": 90.41, "gamma": 108.05}, "sites": [["V", "1a", 0, 0, 0], ["V", "1c", 0, 0.5, 0], ["V", "2i", 0.1612, 0.405, 0.7745], ["V", "2i", 0.1577, 0.9027, 0.7766], ["V", "2i", 0.2653, 0.8971, 0.3338], ["V", "2i", 0.2637, 0.4116, 0.3451], ["V", "2i", 0.3047, 0.8075, 0.5465], ["V", "2i", 0.2949, 0.304, 0.5424], ["V", "2i", 0.4166, 0.7805, 0.1061], ["V", "2i", 0.3956, 0.2825, 0.1182], ["O", "2i", 0.0328, 0.8137, 0.4582], ["O", "2i", 0.0562, 0.6337, 0.1304], ["O", "2i", 0.0511, 0.1126, 0.7263], ["O", "2i", 0.1104, 0.7642, 0.6373], ["O", "2i", 0.1196, 0.2904, 0.0395], ["O", "2i", 0.1271, 0.6112, 0.3088], ["O", "2i", 0.1865, 0.2577, 0.2219], ["O", "2i", 0.2266, 0.0462, 0.8935], ["O", "2i", 0.3027, 0.5455, 0.482], ["O", "2i", 0.2906, 0.6992, 0.8032], ["O", "2i", 0.3071, 0.0128, 0.083], ["O", "2i", 0.3517, 0.1822, 0.4054], ["O", "2i", 0.3705, 0.672, 0.9923], ["O", "2i", 0.3792, 0.4439, 0.6608], ["O", "2i", 0.4655, 0.1065, 0.5718], ["O", "2i", 0.467, 0.4265, 0.8466], ["O", "2i", 0.4686, 0.9298, 0.2434]], "relaxed_in": "r²SCAN+U (U = 1 eV on V)", "starting_structure": "a calculated one from the Materials Project"}, "ground_state": {"method": "r²SCAN+U", "program": "our DFT code", "energy_above_hull_meV_per_atom": 3, "magnetic_order": "ferromagnetic"}, "notes_on_the_results": {"notes": ["The remaining notes are on the crystal's structure and ground state.", "The electrons with a U may settle in several states, and this is the lowest that a search found in this cell."]}, "run_times": {"this_property": ["Our DFT code, r²SCAN+U single point with density of states (52 atoms, 126 k-points, 396-point k-mesh for the density of states, spin-polarised): 14 min on 16 vCPUs (AMD EPYC)."]}}